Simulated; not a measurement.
{"formula": "InPS4", "space_group": "C2/m", "property": "band gap under pressure", "method": {"name": "r²SCAN+rVV10, from cells of slightly less and more volume with the shape and atoms relaxed, at 0 K", "program": "dft", "known_error": "In our tests of r²SCAN on nine mostly stiff crystals without moments, the gap's dE/d ln V was on average 1.0 eV from the measured one and its dE/dP 7 meV per GPa, though a soft crystal's error per GPa can be many times that."}, "notes": ["Its molecules, chains or layers are only weakly bound to one another, so the modulus, and any slope per GPa, is rough.", "The remaining notes are on the crystal's structure and ground state.", "The gap in r²SCAN+rVV10 is typically 20 to 30% too narrow, by our tests."], "caution": "The crystal's structure or ground state is in some doubt; see the notes after the results.", "values": {"gap_slope_with_pressure_meV_per_GPa": null, "gap_slope_with_log_volume_eV": null, "least_direct_gap_slope_with_log_volume_eV": -2.1, "hydrostatic_bulk_modulus_GPa": 22.6}, "structure": {"cell": {"a": 11.18, "b": 8.024, "c": 6.104, "beta": 93.38}, "sites": [["In", "4g", 0, 0.2462, 0], ["P", "4i", 0.2004, 0, 0.829], ["S", "4i", 0.1488, 0, 0.1489], ["S", "4i", 0.3855, 0, 0.7899], ["S", "8j", 0.1366, 0.2129, 0.6838]], "relaxed_in": "r²SCAN+rVV10", "starting_structure": "a calculated one from the Open Quantum Materials Database"}, "ground_state": {"method": "r²SCAN+rVV10", "program": "dft", "energy_above_hull_meV_per_atom": 13, "band_gap_eV": 1.69, "magnetic_order": "none"}, "notes_on_the_results": {"notes": ["With 2% less and more volume (steps of 0.02 in ln V), and the shape and atoms relaxed, the pressure changes by +0.50 and −0.40 GPa, which is a bulk modulus of 22.6 GPa. Each 1% of volume changes a by 0.08%, b by 0.19% and c by 0.72%, and the angles too.", "The r²SCAN+rVV10 gap changes by −20 meV when squeezed and by +4 meV when stretched. Those make no single slope, as the top of the valence bands moves to another k-point when squeezed. The squeezed side alone gives a dE/d ln V of 1.02 eV and the stretched side 0.21, and neither counts as a result.", "The least direct gap changes by +44 meV when squeezed and by −40 meV when stretched, so its dE/d ln V is −2.10 eV and its dE/dP is 93.0 meV per GPa.", "The remaining notes are on the crystal's structure and ground state.", "Another structure of this formula, a measured one (COD 2106498) in space group I-4, lies 12 meV per atom below the crystal."]}, "run_times": {"this_property": ["r²SCAN+rVV10 relaxation in a fixed cell, 9 runs (12 atoms, 144 k-points): from 9 s (1 step) to 23 s (6 steps) on 16 vCPUs (AMD EPYC), summing to 2.2 min.", "r²SCAN+rVV10 single point with band energies, 3 runs (12 atoms, 32 k-points): from 7 s (bands at 48 k-points) to 8 s (bands at 54 k-points) on 16 vCPUs (AMD EPYC), summing to 22 s.", "Together these used 41 vCPU-minutes."]}}